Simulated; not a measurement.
{"formula": "La2IrSi3", "space_group": "Fmmm", "property": "electric field gradients and quadrupole couplings", "method": {"name": "r²SCAN", "program": "dft", "known_error": "These runs use's own PAW data, which differ from the ground state's."}, "notes": ["The gradients are for atoms at rest. Vzz is the tensor's principal value of largest size. A coupling is the size of eQVzz/h, for the isotope's tabulated quadrupole moment Q (Stone, IAEA, INDC(NDS)-0833, 2021). A site's number counts its element's sites in the structure's order.", "Spin–orbit coupling is left out, which can move the gradients at and beside Ir. In our tests it moved some heavy elements' by next to nothing, and Bi's in Bi₂Se₃ by over half."], "caution": "Some of these results are doubtful; see the notes after them.", "values": {"sites": {"La1": {"Vzz_1e21_V_per_m2": -8.56, "asymmetry": 0.29, "isotope": "139La", "quadrupole_coupling_size_MHz": 42.6, "highest_NQR_line_MHz": 9.05}, "La2": {"Vzz_1e21_V_per_m2": -2.85, "asymmetry": 1.0, "isotope": "139La", "quadrupole_coupling_size_MHz": 14.2, "highest_NQR_line_MHz": 2.72}, "Ir": {"Vzz_1e21_V_per_m2": 46.7, "asymmetry": 0.07, "Vzz_axis": "along b", "isotope": "191Ir", "quadrupole_coupling_size_MHz": 922, "highest_NQR_line_MHz": 462}, "Si1": {"Vzz_1e21_V_per_m2": -1.93, "asymmetry": 0.95}, "Si2": {"Vzz_1e21_V_per_m2": 2.2, "asymmetry": 0.68}}}, "structure": {"cell": {"a": 8.306, "b": 8.791, "c": 14.34}, "sites": [["La", "8f", 0.25, 0.25, 0.25], ["La", "8h", 0, 0.2469, 0], ["Ir", "8i", 0, 0, 0.1661], ["Si", "8i", 0, 0, 0.3324], ["Si", "16n", 0.25, 0, 0.416]], "relaxed_in": "r²SCAN", "starting_structure": "a calculated one from the Alexandria database"}, "ground_state": {"method": "r²SCAN", "program": "dft", "energy_above_hull_meV_per_atom": 8, "magnetic_order": "none"}, "notes_on_the_results": {"notes": ["By Löwdin's projections in the DFT code, Ir's d orbitals hold 8.16 electrons, and dxy + dx²−y² − (dxz + dyz)/2 − dz² is −0.14, with z along the axis of Vzz. These counts move charge from anions to cations, so they compare only between sites with like neighbours, and to about 0.03 electron. A positive imbalance makes Vzz more positive, but uneven p orbitals, which aren't counted, often outweigh it.", "The gradient at Ir is less sure than the known error says.", "At La1, La2, Si1 and Si2, a coarser mesh of k-points may change the gradient by up to a quarter, or by 0.04 × 10²¹ V/m² where it is small.", "Where the asymmetry is near 1, Vzz's sign and axis say little.", "The remaining notes are on the crystal's structure and ground state.", "The crystal lies 8 meV per atom above another structure of this formula, one built by analogy with a form of La₂RhSi₃, in space group P6/mmm."]}, "run_times": {"this_property": ["r²SCAN single point with electric field gradients (12 atoms, 768 k-points): 1.7 min on 4 vCPUs (Intel Xeon).", "r²SCAN single point with electric field gradients on a coarser k-mesh as a check (12 atoms, 360 k-points): 84 s on 4 vCPUs (Intel Xeon).", "r²SCAN single point (12 atoms, 360 k-points): 12 s on 16 vCPUs (AMD EPYC).", "Together these used 16 vCPU-minutes."]}}